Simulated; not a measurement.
{"formula": "PaMnH6", "space_group": "R-3m", "property": "elastic stiffness", "method": {"name": "r²SCAN, from the stresses under strains of about 1% with the atoms relaxed, at 0 K", "program": "dft", "known_error": "In our tests of r²SCAN on semiconductors and insulators without moments, the bulk modulus was typically 6% from the measured one (167 crystals), and the shear modulus 4%, mostly too high (57), but no tested crystal had Pa."}, "notes": ["The constants are the independent ones, in Voigt's notation, with x along a and y in the plane of a and b.", "The first three moduli are a polycrystal's, as Hill's means of Reuss's and Voigt's bounds, and they give the sound speeds and the Debye temperature. The hydrostatic bulk modulus is a single crystal's, in the limit of zero pressure. The minimum conductivity is Cahill's estimate of what vibrations alone would carry in the same solid fully disordered, at high temperature, and isn't the crystal's.", "An elastically stable crystal can still have unstable vibrations.", "The values leave out spin–orbit coupling.", "The remaining notes are on the crystal's structure and ground state.", "Few compounds of Pa have been made, so a missing competing phase is likelier than usual."], "structure": {"cell": {"a": 4.264, "c": 10.683}, "sites": [["Pa", "3a", 0, 0, 0], ["Mn", "3b", 0, 0, 0.5], ["H", "18h", 0.1518, 0.8482, 0.2454]], "relaxed_in": "r²SCAN", "starting_structure": "a calculated one from the Alexandria database"}, "values": {"bulk_modulus_GPa": 127, "shear_modulus_GPa": 70.5, "young_modulus_GPa": 179, "poisson_ratio": 0.27, "elastically_stable": true, "elastic_constants_GPa": {"C11": 294, "C12": 77.8, "C13": 63.9, "C33": 180, "C44": 49.4, "C14": 25.5}, "density_g_per_cm3": 8.65, "hydrostatic_bulk_modulus_GPa": 123, "bulk_modulus_bounds_GPa": [123, 131], "shear_modulus_bounds_GPa": [62.1, 78.9], "universal_anisotropy_index": 1.4, "bulk_over_shear_modulus": 1.81, "young_moduli_along_x_y_z_GPa": [240, 240, 158], "linear_compressibilities_along_x_y_z_per_TPa": [1.98, 1.98, 4.15], "longitudinal_sound_speed_km_per_s": 5.06, "transverse_sound_speed_km_per_s": 2.85, "mean_sound_speed_km_per_s": 3.18, "debye_temperature_K": 494, "minimum_lattice_thermal_conductivity_W_per_m_K": 1.6}, "ground_state": {"method": "r²SCAN", "program": "dft", "energy_above_hull_meV_per_atom": 0, "magnetic_order": "none"}, "notes_on_the_results": {"notes": ["The remaining notes are on the crystal's structure and ground state.", "At its size, the gap in r²SCAN is typically 20 to 40% too narrow, by our tests, and can be under half the real one."]}, "run_times": {"this_property": ["r²SCAN relaxation in a fixed cell for the elastic constants, 4 runs (8 atoms, 1,024 k-points): from 10 s (3 steps) to 21 s (5 steps) on 16 vCPUs (Intel Xeon), summing to 54 s."]}}